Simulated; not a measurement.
{"formula": "SrIrZnGa", "space_group": "R3m", "property": "orbital make-up of the electronic states", "method": {"name": "r²SCAN, with Löwdin's projections of the states", "program": "our DFT code", "known_error": "In our tests on 61 crystals, our DFT code and VASP agreed within 0.05 eV on a centre and 1 point on a share nine times in ten, but another choice of orbitals often changes a share by 10 to 60% of itself, and typically moves a centre by 0.1 eV, or by 0.3 for an early metal's d and 0.7 for a metal's p."}, "notes": ["Our DFT code projects the states on free atoms' orbitals, made orthogonal by Löwdin's method, and our own script averages over energy, so counts and shares are approximate.", "A shell's centre is the mean energy of the middle 80% of its filled states, over all its element's atoms, and its marks are the means around their 10% and 90% points. Its count includes its share of the bonds, so a formally empty shell has one too.", "In our tests against measurement (in arXiv:1505.05245 and arXiv:2007.11150), r²SCAN put the d states of Zn and Cd 1.6 to 3.2 eV too high.", "Energies are from the Fermi level, and states are counted down to −12 eV, or −17 for Zn 3d, Ga 4s and Ga 4p. A shell may have gaps between its marks, so its centre is a mean and needn't be a level. Weight in a distant band can pull a mark far out, and the centre too.", "Densities of states are of both spins, and are converged to about 5%, except beside narrow peaks and in dips. Those at the Fermi level are averaged over about 0.1 eV, so beside a steep edge they take in its tail.", "The rest of the states lies in shells that aren't named, such as most elements' outer s, or in no orbital, as between the atoms. Most metals' empty p shells aren't projected on, so their neighbours' counts and shares take in part of that weight.", "The empty d shell of Sr is projected on for the shares, and not for the counts.", "The d shell of Sr is wide enough to take in part of the neighbours' states, so its weight at the Fermi level can be too high.", "These states are calculated without spin–orbit coupling, which would split Ir 5d."], "structure": {"cell": {"a": 4.342, "c": 16.407}, "sites": [["Sr", "3a", 0, 0, 0], ["Ir", "3a", 0, 0, 0.1901], ["Zn", "3a", 0, 0, 0.811], ["Ga", "3a", 0, 0, 0.5287]], "relaxed_in": "r²SCAN", "starting_structure": "a calculated one from the Alexandria database"}, "values": {"filled_shells": {"Ir 5d": {"electrons_per_atom": 8.5, "centre_eV": -2.36, "lower_mark_eV": -4.4, "upper_mark_eV": -1.1}, "Zn 3d": {"electrons_per_atom": 10.0, "centre_eV": -7.45, "lower_mark_eV": -7.7, "upper_mark_eV": -7.1}, "Ga 4s": {"electrons_per_atom": 1.4, "centre_eV": -6.97, "lower_mark_eV": -9.0, "upper_mark_eV": -2.7}, "Ga 4p": {"electrons_per_atom": 2.8, "centre_eV": -3.1, "lower_mark_eV": -6.3, "upper_mark_eV": -0.5}}, "states_at_the_fermi_level_per_eV_per_atom": 0.44, "mean_states_per_eV_per_atom_in_ranges_from_the_fermi_level": {"−1.5 to 0 eV": 0.45, "−0.3 to 0 eV": 0.48, "0 to 0.3 eV": 0.46, "0 to 1.5 eV": 0.49}, "shares_at_the_fermi_level_percent": {"Ga 4p": 28, "Ir 5d": 23, "Sr 4d": 20, "Ga 4s": 2, "Zn 3d": 1, "the rest": 26}, "states_at_the_fermi_level_per_eV_per_atom_of_its_element": {"Sr 4d": 0.35, "Ir 5d": 0.4, "Zn 3d": 0.011, "Ga 4s": 0.037, "Ga 4p": 0.5}}, "ground_state": {"method": "r²SCAN", "program": "our DFT code", "energy_above_hull_meV_per_atom": 41, "magnetic_order": "none"}, "notes_on_the_results": {"notes": ["Within 1.5 eV of the Fermi level the density of states, per eV and atom and averaged over about 0.1 eV, is highest (0.61) at +1.40 eV. Within 1.5 eV of the Fermi level it is lowest (0.31) at −1.45 eV."]}, "run_times": {"this_property": ["Our DFT code, r²SCAN single point with density of states, 2 runs (4 atoms, 10×10×10 k-mesh, 18×18×18 k-mesh for the density of states): 20 s each on 16 vCPUs (AMD EPYC).", "Of these, the runs added for the analysis of the shells (methods run: r²SCAN) used 5.3 vCPU-minutes.", "Of these, the runs added for the analysis of the Fermi level (methods run: r²SCAN) used 5.3 vCPU-minutes.", "A calculation may also rest on runs that weren't added for it."]}}